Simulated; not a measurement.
{"material": "P6₃/mmc Tc(10-10) on Pm-3m TiTc(100)", "family": "joints between two conductors", "design": {"substrate": "TiTc", "film": "Tc", "fit": 1}, "method": "One abrupt interface between two stoichiometric slabs in vacuum, at 0 K, with the film strained to the substrate. Indices are on the axes of each space group's standard setting. Each crystal was relaxed beforehand in r²SCAN+rVV10 in VASP. The learned potential PET-MAD ranked its faces and endings, and with D3 chose the arrangement, and but for magnetic metals and some other magnets set the film's thinning and inner displacements and each slab's far face, which DFT holds as they are. r²SCAN+rVV10 in our DFT code (PAW, 480 eV, dipole correction) relaxed up to 6 Å on each side of the interface, and the same atoms of each slab alone, for up to three pairs of endings. The values are those of the pair with the highest work of separation less the cost of its two cuts, which is the potential's less what the bare slabs gain in DFT.", "check_against_measurements": {"summary": "The works were compared with published values for 30 pairs. The 6 pairs of solid elements, whose values rest on estimated surface energies, were 0.27 J/m² off (root mean square), but the 24 of a metal on a carbide, nitride or boride, mostly measured as liquid drops and then raised by 28% (the median by which the solid metals' calculated surface energies exceed their liquids' measured surface tensions), were 1.3 J/m² too high on average, and their differences hardly beat predicting none (1.15 against 1.26 J/m²). The work functions of 41 faces, nearly all of elements, were 0.31 eV off, and 0.11 eV too low on average. Works between other compounds, and the distance, are unchecked. About a fifth of the library was added after this comparison: most of its magnets, ordered alloys and semimetals, every crystal of over 24 atoms, and those with Pr, Nd or a noble gas.", "properties": {"work of separation": {"bar": "missed, with an error in a change of 1.18 J/m², against a bar of 0.45 and 1.44 for predicting no change", "least_change_taken_as_resolved": "1.45 J/m²"}, "contact potential": {"bar": "missed, with an error in a change of 0.41 eV, against a bar of 0.30 and 0.82 for predicting no change", "least_change_taken_as_resolved": "0.45 eV"}}}, "warnings": ["Nothing tests how far the two crystals would react in time, or whether this interface could be grown. Other faces, endings or oxygen contents can give very different values."], "substrate": {"formula": "TiTc", "space_group": "Pm-3m", "lattice_lengths_A": [3.088, 3.088, 3.088], "face": "(100)", "cells_in_the_ending": 1, "outer_planes_before_relaxing": "Tc, Ti at 1.5 Å", "on_the_relaxed_bare_face": "each element's outermost atom lies at a depth of 0.0 Å for Tc and 1.5 Å for Ti", "bare_work_function_eV": 4.19}, "film": {"formula": "Tc", "space_group": "P6_3/mmc", "lattice_lengths_A": [2.733, 2.733, 4.377], "face": "(10-10)", "cells_in_the_ending": 1, "outer_planes_before_relaxing": "Tc, Tc at 0.8 Å, Tc at 2.4 Å", "note": "The lattice lengths are the unstrained crystal's, and the bare levels the strained film's.", "bare_work_function_eV": 4.59}, "fit": "5 cells of Tc(10-10) on 6 of TiTc(100), with [0001] along [011], in 57.2 Å² and 98 atoms; the film is strained by −0.2% and −4.1% in the plane and +2.7% along its normal", "values": {"work_of_separation_J_per_m2": 5.45, "shortest_distance_across_A": 2.36, "contact_potential_eV": 0.4}, "standard_errors": {}, "definitions": {"work_of_separation_J_per_m2": "The energy to part the interface into two relaxed slabs, with the film still strained.", "shortest_distance_across_A": "The shortest distance between an atom of the substrate and one of the film.", "contact_potential_eV": "The film's work function less the substrate's, on the bare faces that join."}, "search": ["the learned potential PET-MAD, with D3's dispersion, relaxed 32 placings of 2 pairs of endings, and has a work of separation of 5.91 J/m² for this one", "TiTc ends, before relaxing and in one cell of its face, in Tc, Ti at 1.5 Å", "Tc ends, before relaxing and in one cell of its face, in Tc, Tc at 0.8 Å, Tc at 2.4 Å"], "other_endings": [], "bonding": "shortest distance across 2.36 Å (Tc–Tc, the film's atom first); contacts within 1.17 times their covalent radii and 0.7 Å of both atoms' shortest: Tc–Tc 40.2 per nm² at 2.36–3.09 Å", "structure": {"cell_A": [[3.088, 3.088, 0.0], [-9.264, 9.264, 0.0], [0.0, 0.0, 35.84]], "symbols": "Ti Tc Ti Tc Ti Tc Ti Tc Ti Tc Ti Tc Ti Tc Ti Tc Ti Tc Ti Tc Ti Tc Ti Tc Ti Tc Ti Tc Ti Tc Ti Tc Ti Tc Ti Tc Ti Tc Ti Tc Ti Tc Ti Tc Ti Tc Ti Tc Tc Tc Tc Tc Tc Tc Tc Tc Tc Tc Tc Tc Tc Tc Tc Tc Tc Tc Tc Tc Tc Tc Tc Tc Tc Tc Tc Tc Tc Tc Tc Tc Tc Tc Tc Tc Tc Tc Tc Tc Tc Tc Tc Tc Tc Tc Tc Tc Tc Tc", "substrate_atoms": 48, "positions_from_the_learned_potential_A": [[-6.17, 6.17, 6.58], [-4.63, 7.72, 7.86], [-6.17, 6.18, 9.5], [-4.63, 7.72, 10.99], [-6.15, 6.16, 12.52], [-4.6, 7.74, 14.07], [-6.12, 6.25, 15.54], [-4.6, 8.2, 17.21], [-6.17, 9.26, 6.58], [-7.71, 7.72, 7.86], [-6.17, 9.26, 9.5], [-7.72, 7.72, 10.99], [-6.17, 9.27, 12.48], [-7.69, 7.76, 14.0], [-6.11, 9.34, 15.41], [-7.61, 7.83, 16.96], [-3.08, 3.09, 6.58], [-1.54, 4.63, 7.86], [-3.08, 3.09, 9.5], [-1.54, 4.63, 10.99], [-0.01, 6.17, 12.57], [-1.56, 4.62, 14.16], [-3.08, 3.09, 15.67], [-1.31, 4.87, 17.27], [-3.08, 6.17, 6.58], [-4.63, 4.63, 7.86], [-3.08, 6.18, 9.5], [-4.63, 4.63, 10.99], [-3.08, 6.16, 12.56], [-1.56, 7.69, 14.15], [-3.19, 6.12, 15.63], [-2.04, 7.44, 17.25], [-9.26, 9.26, 6.58], [-7.71, 10.81, 7.86], [-9.26, 9.26, 9.5], [-7.72, 10.81, 10.99], [-0.01, 0.02, 12.52], [1.56, 1.57, 14.07], [-9.19, 9.32, 15.54], [-7.24, 10.85, 17.21], [0.01, 3.09, 6.58], [-1.54, 1.54, 7.86], [0.0, 3.09, 9.5], [-1.54, 1.54, 10.99], [-0.02, 3.09, 12.56], [1.52, 4.61, 14.15], [-0.06, 2.99, 15.63], [1.26, 4.14, 17.25], [-3.65, 8.08, 29.26], [-4.27, 5.61, 28.51], [-2.73, 7.16, 26.97], [-3.35, 4.68, 26.11], [-3.66, 8.08, 24.52], [-4.27, 5.61, 23.69], [-2.72, 7.16, 22.14], [-3.34, 4.69, 21.24], [-3.61, 8.08, 19.76], [-4.01, 5.81, 18.72], [-5.51, 9.94, 29.26], [-6.13, 7.46, 28.51], [-4.58, 9.01, 26.97], [-5.2, 6.54, 26.11], [-5.51, 9.93, 24.52], [-6.14, 7.46, 23.65], [-4.61, 9.02, 22.05], [-5.18, 6.53, 21.29], [-5.58, 9.86, 19.44], [-6.15, 7.27, 18.89], [1.9, 2.52, 29.26], [-7.98, 9.31, 28.51], [-6.44, 10.86, 26.97], [-7.06, 8.39, 26.11], [1.9, 2.52, 24.52], [-7.98, 9.31, 23.64], [-6.43, 10.83, 22.05], [-7.09, 8.35, 21.14], [1.9, 2.56, 19.76], [-8.16, 9.29, 18.88], [0.05, 4.38, 29.26], [-0.57, 1.9, 28.51], [0.98, 3.45, 26.97], [0.35, 0.98, 26.11], [0.05, 4.37, 24.52], [-0.57, 1.91, 23.68], [0.99, 3.45, 22.14], [0.35, 1.01, 21.28], [0.05, 4.4, 19.77], [-0.37, 2.17, 18.73], [-1.8, 6.23, 29.26], [-2.42, 3.76, 28.51], [-0.88, 5.3, 26.97], [-1.5, 2.83, 26.11], [-1.8, 6.23, 24.52], [-2.42, 3.76, 23.68], [-0.87, 5.31, 22.13], [-1.49, 2.85, 21.24], [-1.78, 6.22, 19.77], [-2.59, 3.59, 18.83]], "relaxed_positions_A": [[-6.17, 6.17, 6.58], [-4.63, 7.72, 7.86], [-6.17, 6.18, 9.5], [-4.63, 7.72, 10.99], [-6.15, 6.16, 12.52], [-4.6, 7.73, 14.07], [-6.13, 6.25, 15.54], [-4.63, 8.26, 17.21], [-6.17, 9.26, 6.58], [-7.71, 7.72, 7.86], [-6.17, 9.26, 9.5], [-7.72, 7.72, 10.99], [-6.17, 9.26, 12.48], [-7.69, 7.75, 14.02], [-6.13, 9.31, 15.39], [-7.68, 7.76, 17.05], [-3.08, 3.09, 6.58], [-1.54, 4.63, 7.86], [-3.08, 3.09, 9.5], [-1.54, 4.63, 10.99], [-0.0, 6.17, 12.59], [-1.55, 4.62, 14.18], [-3.07, 3.1, 15.69], [-1.27, 4.9, 17.31], [-3.08, 6.17, 6.58], [-4.63, 4.63, 7.86], [-3.08, 6.18, 9.5], [-4.63, 4.63, 10.99], [-3.08, 6.15, 12.57], [-1.56, 7.7, 14.17], [-3.2, 6.12, 15.65], [-2.09, 7.44, 17.3], [-9.26, 9.26, 6.58], [-7.71, 10.81, 7.86], [-9.26, 9.26, 9.5], [-7.72, 10.81, 10.99], [-0.01, 0.02, 12.52], [1.55, 1.57, 14.07], [-9.19, 9.31, 15.54], [-7.18, 10.81, 17.21], [0.01, 3.09, 6.58], [-1.54, 1.54, 7.86], [0.0, 3.09, 9.5], [-1.54, 1.54, 10.99], [-0.02, 3.09, 12.57], [1.52, 4.61, 14.17], [-0.06, 2.98, 15.65], [1.27, 4.09, 17.3], [-3.64, 8.1, 29.28], [-4.26, 5.63, 28.53], [-2.71, 7.17, 26.99], [-3.33, 4.7, 26.13], [-3.64, 8.1, 24.54], [-4.26, 5.61, 23.68], [-2.73, 7.13, 22.16], [-3.33, 4.7, 21.23], [-3.57, 8.13, 19.77], [-3.99, 5.82, 18.72], [-5.49, 9.95, 29.28], [-6.11, 7.48, 28.53], [-4.57, 9.03, 26.99], [-5.19, 6.55, 26.13], [-5.49, 9.95, 24.54], [-6.11, 7.48, 23.68], [-4.56, 9.03, 22.11], [-5.16, 6.57, 21.29], [-5.55, 9.89, 19.66], [-6.12, 7.33, 18.94], [1.92, 2.54, 29.28], [-7.96, 9.33, 28.53], [-6.42, 10.88, 26.99], [-7.04, 8.41, 26.13], [1.92, 2.54, 24.54], [-7.96, 9.33, 23.68], [-6.41, 10.88, 22.11], [-7.06, 8.38, 21.24], [1.95, 2.6, 19.77], [-8.11, 9.32, 18.94], [0.07, 4.39, 29.28], [-0.55, 1.92, 28.53], [0.99, 3.47, 26.99], [0.37, 0.99, 26.13], [0.07, 4.39, 24.54], [-0.57, 1.91, 23.68], [0.96, 3.45, 22.16], [0.39, 1.02, 21.29], [0.06, 4.4, 19.79], [-0.36, 2.19, 18.73], [-1.78, 6.25, 29.28], [-2.4, 3.77, 28.53], [-0.86, 5.32, 26.99], [-1.48, 2.85, 26.13], [-1.79, 6.24, 24.54], [-2.39, 3.79, 23.67], [-0.82, 5.36, 22.16], [-1.48, 2.85, 21.23], [-1.77, 6.23, 19.79], [-2.58, 3.6, 18.83]], "largest_force_eV_per_A": 0.051}, "run_times": ["structure search with the learned potential PET-MAD and D3 (98 atoms): 131 s on 16 vCPUs (Intel Xeon).", "r²SCAN+rVV10 relaxation of a slab in our DFT code, 3 runs (48 to 98 atoms): 194 to 400 s each on 16 vCPUs (AMD EPYC, Intel Xeon).", "r²SCAN+rVV10 single point of a slab in our DFT code, 3 runs (48 to 98 atoms): 77 to 318 s each on 16 vCPUs (AMD EPYC)."]}